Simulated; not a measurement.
{"formula": "Mg5CdO6", "space_group": "C2/m", "property": "point defect", "of": {"defect": "O vacancy", "site": ["O", "8j", 0.2373, 0.1761, 0.2434]}, "method": {"name": "HSE06 supercell at one k-point, with the atoms held where r²SCAN left them after a search in PBEsol, and corrected for its size", "program": "VASP 6.6.1, with our DFT code for the band gap and the permittivities, and pydefect 0.10.1 for the correction", "known_error": "Seven anion vacancies' levels were 0.5 eV from measured ones on average."}, "notes": ["The remaining notes are on the crystal's structure and ground state.", "The gap in r²SCAN is typically 20 to 30% too narrow, by our tests."], "caution": "Some of these results are doubtful; see the notes after them.", "values": {"host_band_gap_eV": 4.55, "stable_charges": [2, 1, 0], "further_charges_may_be_stable": true, "transition_levels": [{"charges": "+2/+1", "above_valence_band_eV": 2.21, "below_conduction_band_eV": 2.34}, {"charges": "+1/0", "above_valence_band_eV": 2.66, "below_conduction_band_eV": 1.9}]}, "structure": {"cell": {"a": 5.284, "b": 9.145, "c": 5.275, "beta": 109.63}, "sites": [["Mg", "2a", 0, 0, 0], ["Mg", "4g", 0, 0.3331, 0], ["Mg", "4h", 0, 0.1675, 0.5], ["Cd", "2d", 0, 0.5, 0.5], ["O", "4i", 0.2371, 0, 0.7657], ["O", "8j", 0.2373, 0.1761, 0.2434]], "relaxed_in": "r²SCAN", "starting_structure": "a calculated one from the Alexandria database"}, "ground_state": {"method": "r²SCAN", "program": "our DFT code", "energy_above_hull_meV_per_atom": 55, "magnetic_order": "none"}, "notes_on_the_results": {"notes": ["Charges from +2 to 0 were calculated, in a supercell of 96 atoms whose images lie 10.6 Å apart. There, at one mean-value k-point, away from Γ, VASP relaxed seven defect structures with PBEsol, and then, with r²SCAN, the best at each charge that the defect held. A relaxation stops, often at its first step in the second functional, once it is predicted to gain under 4 meV more in the first or 8 meV in the second, and that gain is counted. One that runs out of steps may have up to 50 meV left. The size correction (after Kumagai and Oba) uses a static permittivity of 12.3 to 13.0 by axis. Of two sites it is on the one that is lowest at a charge of +2, by 0.41 eV in PBEsol. Its other charges were started only there, and on another site its levels may differ.", "VASP then ran HSE06 on three of the defect's structures and on the perfect cell, with the atoms held. Those are the states that were stable in r²SCAN or might become so, and the hybrid hasn't tested any other charge. The valence-band top is the perfect cell's highest level, moved by r²SCAN's step from its k-point to the true top, and the gap of 4.6 eV is HSE06's by our DFT code.", "As the Fermi level rises through the gap, the defect's charge goes from +2 to +1, then 0. (+2/+1) lies 2.21 eV above the valence-band top and 2.34 eV below the conduction-band bottom. (+1/0) lies 2.66 eV above the valence-band top and 1.90 eV below the conduction-band bottom. No negative state was found to be stable in the gap.", "Counting from the valence-band top, the study from r²SCAN's energies, in the same gap, has (+2/+1) at 2.23 eV; (+1/0) at 2.72 eV.", "At a charge of +2, its 5 nearest Mg (at first 2.05 to 2.19 Å away) move about 0.2 Å outwards, and its nearest Cd (at first 2.26 Å away) moves by under 0.05 Å on average. At a charge of +1, with one unpaired electron, its 5 nearest Mg (at first 2.05 to 2.19 Å away) move about 0.15 Å outwards, and its nearest Cd (at first 2.26 Å away) moves about 0.2 Å inwards. At a charge of 0, its 5 nearest Mg (at first 2.05 to 2.19 Å away) move about 0.1 Å outwards, and its nearest Cd (at first 2.26 Å away) moves about 0.55 Å inwards.", "No run was made at a negative charge, since the search stops where PBEsol shows no level of the defect's own for more electrons, so such a state isn't ruled out.", "HSE06 often makes so wide a gap too narrow, by a few tenths of an eV or, in the widest, by over 2 eV, so levels may lie further from one edge or both than is given, and one just inside the true gap may be missed."]}, "run_times": {"this_property": ["Our DFT code, r²SCAN single point (12 atoms, 100 k-points): 6 s on 4 vCPUs (AMD EPYC).", "Our DFT code, HSE06 single point with band energies (12 atoms, 36 k-points, bands at 1 k-point): 17 s on 16 vCPUs (AMD EPYC).", "Our DFT code, r²SCAN single point with band energies (12 atoms, 180 k-points, bands at 4 k-points): 9 s on 4 vCPUs (AMD EPYC).", "Our DFT code, r²SCAN DFPT Γ-point phonons, permittivity and Born charges with their ground state (12 atoms, 100 k-points, further k-points of its own for the field's response): 24 s on 16 vCPUs (AMD EPYC).", "pydefect, finite-size charge corrections, 9 runs: 2 to 4 s each on 4 vCPUs, summing to 25 s.", "Its runs, timed or not, include those on the perfect crystal, and the semilocal search for the defect's structures."]}}